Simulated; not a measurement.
{"material": "amorphous SiO₂/largely crystalline HfO₂ with an oxide layer of 50% In and 50% Sr", "family": "dipole layers between amorphous silica and largely crystalline hafnia", "design": {"dopant": "Sr", "codopant": "In", "share": 50}, "added_cations_1e14_per_cm2": {"In": 3.63, "Sr": 3.63}, "method": "Learned potentials made this structure. NEP89 quenched the two films, and PET-MAD relaxed them, and then, with every mass set to 25 u, melted the middle of the stack at 5000 K, held it at 3200 K for 4.5 ps, cooled it to 1400 K in 9 ps and then to 100 K, and relaxed it. r²SCAN at 500 eV (PAW, Γ point, dipole correction) then relaxed it for up to 12 steps, towards 0.12 eV/Å. Atoms tagged 0 stayed where the potentials put them, and those tagged 2 moved as one body. The undoped stacks' and crystalline oxides' values were calculated beforehand in the DFT code, with the same PAW files. A threshold shift is the vacuum step of a blank, which is the same stack with a layer of HfO₂, less this stack's.", "check_against_measurements": "This method missed its check: for six elements, differences between mean shifts were 0.32 V off, where 0.25 was allowed and predicting no change gives 0.44. That supports a large change's direction, and not its size. The other quantities are unchecked. No measured shift was compared for In. Measured with Sr alone, in other stacks: the most negative of five caps of unknown dose (Kirsch et al., Applied Physics Letters, 2008), whose shifts were 0.25 to 0.6 V in size (Sivasubramani et al., VLSI Symposium 2007).", "limits": "There is no silicon channel, gate metal or fixed charge, and the layer was put at the interface by hand. The potentials have no explicit long-range electrostatics. PET-MAD's energies favour large dipoles more than r²SCAN's do, so it probably exaggerates differences between layers. The slab's free faces can set its gap. The melt's height is fixed by an assumed volume for each oxide, which the added thickness mostly repeats.", "note": "This is one small glass. Its step scatters from glass to glass by 0.6 to 1.2 V, depending on the layer, so only the mean of many is a prediction. A state's shares are as the DFT code divides it among the atoms, and another division would give other shares.", "zero_of_the_shifts": "The blank only adds HfO₂ to HfO₂, which should shift nothing, yet its vacuum step lies 0.26 ± 0.05 V from that of the stack with no layer, for an unknown cause. So the zero of these shifts is unsure by about that much, and those from the blank were mostly more negative than the measured ones.", "threshold_shift_of_all_cells_V": {"mean": -0.814, "standard_error": 0.07, "cells": 127, "mean_from_the_stack_with_no_layer": -0.549}, "r2SCAN": {"vacuum_step_hafnia_less_silica_eV": -0.832, "slab_gap_eV": 3.378, "highest_filled_state_shares": {"O": 0.93, "Si": 0.0, "Hf": 0.04, "In": 0.02, "Sr": 0.02}, "lowest_empty_state_shares": {"O": 0.55, "Si": 0.02, "Hf": 0.07, "In": 0.33, "Sr": 0.03}, "threshold_shift_V": -0.458, "largest_force_left_eV_per_angstrom": 0.045, "dopants": {"In": {"effective_coordination_number": 4.3, "oxygen_bond_angstrom": 2.092, "share_of_its_oxygens_on_Si": 0.19, "share_of_its_oxygens_on_Hf": 0.81}, "Sr": {"effective_coordination_number": 5.74, "oxygen_bond_angstrom": 2.582, "share_of_its_oxygens_on_Si": 0.36, "share_of_its_oxygens_on_Hf": 0.64}}, "Si_O_Si_bridges": 45, "oxygens_on_one_Si": 6, "O_O_bonds": 0}, "structure_from_the_learned_potentials": {"cell_angstrom": [10.5, 10.5, 29.0], "elements": "O Si O Si O O O Si Si Si Si O O O O O O O Si O O O O O O O O Si Si O O O Si Si Si Si O O O O O Si O Si Si O O Si O O O Si Si Si O O Si O O O O O O O O O O Si Si O O Si O O O Hf Hf O O O O Hf Hf O O Hf O O O Hf Hf O Hf O O O O O O Hf Hf Hf O Hf Hf O O O O O O O O O Hf Hf Hf O O O O Hf Hf O O O Hf O O Hf O Hf Hf O Hf O O O O Hf O O O O In Sr O O O In O Sr O O O In O Sr In Sr O O", "tags": "000111001000100001110011001000101100001100001110000111111100111110111110122111221122221221111121112222111211111111122221222222111121212122122222111111111111111111", "positions_angstrom": [[5.39, 8.342, 5.756], [2.246, 3.444, 5.84], [2.34, 6.485, 7.824], [2.819, 10.498, 12.502], [9.002, 5.405, 10.519], [6.416, 9.469, 12.66], [1.194, 2.421, 5.122], [0.856, 8.887, 6.338], [7.714, 4.56, 10.033], [4.861, 2.137, 6.454], [2.404, 6.354, 6.195], [0.125, 1.775, 7.448], [9.896, 9.394, 10.192], [1.341, 10.381, 5.901], [5.27, 7.155, 8.072], [6.27, 3.005, 6.466], [5.158, 4.375, 8.315], [3.487, 3.414, 10.062], [2.55, 2.354, 10.83], [3.775, 5.231, 11.914], [3.773, 2.955, 5.548], [7.704, 4.504, 8.35], [8.77, 0.009, 13.464], [7.26, 8.938, 17.638], [3.962, 6.274, 5.826], [1.108, 8.76, 7.936], [1.799, 8.122, 10.32], [6.443, 4.4, 7.319], [5.823, 9.786, 6.37], [7.312, 9.922, 5.781], [7.736, 0.405, 10.266], [1.628, 7.661, 5.6], [5.406, 5.504, 12.05], [7.13, 1.785, 10.822], [0.986, 2.712, 8.428], [5.941, 8.342, 8.927], [6.418, 5.698, 6.327], [5.719, 9.681, 7.998], [3.409, 1.099, 11.368], [10.403, 7.95, 12.357], [4.353, 1.982, 8.006], [0.433, 1.247, 5.944], [5.031, 0.62, 5.896], [8.786, 10.09, 6.334], [0.566, 8.851, 11.212], [5.522, 7.089, 12.436], [3.822, 9.215, 12.481], [1.553, 7.498, 8.838], [9.752, 8.802, 6.071], [9.444, 0.815, 5.482], [1.853, 4.984, 5.505], [2.19, 4.946, 12.235], [0.01, 5.291, 9.924], [5.228, 8.606, 11.956], [1.325, 10.122, 11.935], [2.756, 0.871, 13.813], [7.197, 0.236, 13.353], [5.795, 2.289, 10.076], [0.121, 3.906, 9.075], [8.699, 10.322, 7.949], [7.545, 8.38, 9.292], [6.334, 5.199, 10.681], [5.977, 4.602, 13.219], [0.191, 6.604, 9.031], [1.47, 1.868, 9.737], [2.088, 3.343, 7.439], [1.18, 5.35, 11.042], [8.509, 9.719, 9.435], [4.73, 3.046, 9.132], [8.083, 3.08, 10.661], [6.776, 1.539, 12.411], [5.295, 6.881, 6.47], [9.32, 7.319, 19.111], [7.796, 0.481, 23.874], [7.467, 9.231, 22.06], [10.381, 5.554, 19.592], [9.365, 3.28, 16.993], [1.128, 7.327, 20.181], [10.236, 0.486, 23.823], [4.939, 9.238, 21.864], [3.469, 0.994, 19.865], [8.713, 1.828, 19.873], [1.105, 3.981, 22.349], [2.544, 3.98, 23.875], [4.986, 7.486, 23.822], [8.941, 5.731, 23.449], [1.278, 4.116, 20.227], [7.795, 3.981, 23.878], [2.218, 2.231, 22.061], [1.047, 5.32, 15.578], [0.712, 0.095, 16.768], [6.463, 0.732, 20.245], [3.156, 3.39, 16.832], [2.19, 1.551, 17.543], [2.545, 0.48, 23.875], [4.793, 3.173, 15.822], [7.766, 2.332, 18.229], [0.922, 0.439, 20.289], [7.468, 2.233, 22.062], [3.69, 5.731, 23.45], [3.691, 9.23, 23.449], [6.355, 3.983, 22.35], [4.911, 9.07, 19.069], [3.707, 10.222, 18.118], [8.81, 7.591, 17.094], [2.217, 9.231, 22.061], [1.895, 3.382, 15.35], [5.107, 1.309, 17.878], [10.076, 1.619, 16.221], [1.803, 9.489, 18.269], [3.508, 3.446, 18.963], [6.046, 3.99, 20.166], [10.184, 7.034, 15.634], [6.627, 7.362, 20.219], [1.778, 2.155, 19.53], [1.104, 0.481, 22.35], [8.941, 2.232, 23.451], [10.236, 3.987, 23.819], [10.19, 2.238, 21.865], [8.805, 10.324, 19.762], [7.796, 7.481, 23.874], [1.105, 7.482, 22.347], [8.941, 9.231, 23.45], [2.545, 7.48, 23.873], [10.189, 9.24, 21.863], [10.189, 5.74, 21.864], [0.135, 9.124, 19.558], [10.322, 2.247, 18.781], [9.935, 4.234, 15.2], [6.814, 9.254, 19.542], [2.218, 5.73, 22.06], [5.058, 2.218, 19.7], [6.355, 7.481, 22.349], [9.914, 9.333, 17.594], [6.354, 0.481, 22.348], [0.694, 9.885, 15.007], [7.468, 5.73, 22.063], [10.236, 7.486, 23.82], [0.025, 4.963, 17.663], [3.69, 2.23, 23.451], [4.94, 2.237, 21.866], [4.985, 3.985, 23.822], [4.986, 0.483, 23.821], [4.939, 5.74, 21.865], [7.234, 5.55, 19.375], [0.406, 1.889, 13.947], [7.641, 5.962, 17.36], [8.847, 4.328, 19.857], [7.81, 8.064, 15.182], [9.747, 8.684, 14.158], [1.753, 5.51, 13.655], [4.479, 2.627, 13.558], [7.749, 3.284, 15.786], [5.18, 8.573, 10.334], [4.281, 9.55, 16.334], [6.406, 2.013, 16.472], [2.629, 5.311, 16.958], [7.739, 5.355, 14.714], [6.145, 9.122, 15.842], [3.37, 5.831, 19.75], [6.465, 0.518, 14.817], [2.052, 3.233, 12.153]]}, "structure_after_r2SCAN": {"cell_angstrom": [10.5, 10.5, 29.0], "elements": "O Si O Si O O O Si Si Si Si O O O O O O O Si O O O O O O O O Si Si O O O Si Si Si Si O O O O O Si O Si Si O O Si O O O Si Si Si O O Si O O O O O O O O O O Si Si O O Si O O O Hf Hf O O O O Hf Hf O O Hf O O O Hf Hf O Hf O O O O O O Hf Hf Hf O Hf Hf O O O O O O O O O Hf Hf Hf O O O O Hf Hf O O O Hf O O Hf O Hf Hf O Hf O O O O Hf O O O O In Sr O O O In O Sr O O O In O Sr In Sr O O", "tags": "000111001000100001110011001000101100001100001110000111111100111110111110122111221122221221111121112222111211111111122221222222111121212122122222111111111111111111", "positions_angstrom": [[5.39, 8.342, 5.756], [2.246, 3.444, 5.84], [2.34, 6.485, 7.824], [2.86, 10.337, 12.452], [9.016, 5.354, 10.538], [6.477, 9.29, 12.467], [1.194, 2.421, 5.122], [0.856, 8.887, 6.338], [7.735, 4.514, 10.026], [4.861, 2.137, 6.454], [2.404, 6.354, 6.195], [0.125, 1.775, 7.448], [9.916, 9.363, 10.167], [1.341, 10.381, 5.901], [5.27, 7.155, 8.072], [6.27, 3.005, 6.466], [5.158, 4.375, 8.315], [3.473, 3.321, 10.036], [2.563, 2.221, 10.781], [3.805, 5.06, 11.882], [3.773, 2.955, 5.548], [7.704, 4.504, 8.35], [8.867, -0.315, 13.319], [7.33, 8.282, 17.421], [3.962, 6.274, 5.826], [1.108, 8.76, 7.936], [1.856, 8.117, 10.292], [6.443, 4.4, 7.319], [5.823, 9.786, 6.37], [7.312, 9.922, 5.781], [7.748, 0.374, 10.238], [1.628, 7.661, 5.6], [5.422, 5.366, 12.034], [7.138, 1.727, 10.84], [0.986, 2.712, 8.428], [5.941, 8.342, 8.927], [6.418, 5.698, 6.327], [5.719, 9.681, 7.998], [3.403, 0.945, 11.297], [10.45, 7.736, 12.193], [4.353, 1.982, 8.006], [0.433, 1.247, 5.944], [5.031, 0.62, 5.896], [8.786, 10.09, 6.334], [0.581, 8.775, 11.168], [5.496, 6.944, 12.418], [3.828, 9.043, 12.436], [1.553, 7.498, 8.838], [9.752, 8.802, 6.071], [9.444, 0.815, 5.482], [1.853, 4.984, 5.505], [2.221, 4.785, 12.201], [0.027, 5.276, 9.946], [5.225, 8.447, 11.904], [1.325, 10.024, 11.94], [2.852, 0.67, 13.782], [7.302, -0.029, 13.238], [5.786, 2.25, 10.115], [0.121, 3.906, 9.075], [8.699, 10.322, 7.949], [7.542, 8.367, 9.288], [6.348, 5.127, 10.659], [6.0, 4.422, 13.164], [0.197, 6.602, 9.066], [1.458, 1.801, 9.691], [2.088, 3.343, 7.439], [1.217, 5.272, 11.038], [8.522, 9.692, 9.426], [4.753, 3.028, 9.139], [8.084, 3.026, 10.643], [6.877, 1.381, 12.431], [5.295, 6.881, 6.47], [9.498, 6.659, 18.889], [7.954, -0.278, 23.629], [7.626, 8.472, 21.816], [10.553, 4.878, 19.399], [9.456, 2.717, 16.871], [1.307, 6.614, 19.943], [10.395, -0.273, 23.578], [5.098, 8.479, 21.62], [3.592, 0.264, 19.608], [8.845, 1.054, 19.659], [1.264, 3.222, 22.105], [2.703, 3.221, 23.631], [5.145, 6.727, 23.578], [9.1, 4.973, 23.205], [1.378, 3.379, 19.996], [7.954, 3.222, 23.633], [2.377, 1.472, 21.817], [1.175, 4.832, 15.542], [0.773, -0.427, 16.619], [6.576, -0.023, 20.009], [3.278, 2.855, 16.741], [2.316, 0.956, 17.313], [2.704, -0.278, 23.631], [4.961, 2.753, 15.815], [7.896, 1.599, 18.026], [1.055, -0.287, 20.058], [7.626, 1.474, 21.818], [3.849, 4.972, 23.206], [3.85, 8.471, 23.204], [6.514, 3.224, 22.106], [4.966, 8.318, 18.813], [3.82, 9.513, 17.835], [8.921, 7.012, 16.92], [2.376, 8.472, 21.816], [2.146, 3.002, 15.153], [5.237, 0.587, 17.634], [10.166, 1.101, 16.022], [1.911, 8.837, 18.009], [3.656, 2.764, 18.837], [6.25, 3.213, 19.929], [10.292, 6.502, 15.492], [6.728, 6.608, 19.961], [1.911, 1.442, 19.326], [1.263, -0.277, 22.105], [9.1, 1.473, 23.206], [10.395, 3.228, 23.575], [10.349, 1.48, 21.621], [8.92, 9.579, 19.576], [7.955, 6.722, 23.63], [1.264, 6.723, 22.103], [9.1, 8.472, 23.205], [2.704, 6.721, 23.629], [10.348, 8.482, 21.619], [10.348, 4.981, 21.619], [0.276, 8.426, 19.333], [10.456, 1.488, 18.564], [10.115, 3.693, 15.061], [6.857, 8.518, 19.322], [2.376, 4.971, 21.816], [5.186, 1.477, 19.47], [6.514, 6.723, 22.105], [10.002, 8.747, 17.393], [6.513, -0.278, 22.104], [0.82, 9.403, 14.848], [7.627, 4.972, 21.819], [10.395, 6.728, 23.576], [0.231, 4.316, 17.474], [3.849, 1.472, 23.207], [5.099, 1.478, 21.622], [5.144, 3.227, 23.578], [5.145, -0.276, 23.577], [5.098, 4.981, 21.621], [7.357, 4.807, 19.125], [0.476, 1.523, 13.837], [7.821, 5.321, 17.142], [9.012, 3.626, 19.487], [7.96, 7.533, 14.957], [9.806, 8.277, 14.045], [1.834, 5.285, 13.648], [4.382, 2.561, 13.542], [7.874, 2.761, 15.641], [5.127, 8.466, 10.296], [4.38, 8.818, 16.059], [6.531, 1.464, 16.314], [2.79, 4.78, 16.973], [7.934, 4.827, 14.567], [6.273, 8.557, 15.587], [3.549, 5.272, 19.461], [6.604, 0.025, 14.73], [2.056, 3.082, 12.099]]}, "run_times": ["melt and quench of 2 cells with the learned potential PET-MAD, 64 runs (162 atoms): 3,182 to 5,678 s each on 4 vCPUs (AMD EPYC, Intel Xeon).", "r²SCAN relaxation, 128 runs (162 atoms): 132 to 921 s each on 16 vCPUs (AMD EPYC, Intel Xeon).", "HSE06 single point, 4 runs (162 atoms): 503 to 770 s each on 16 vCPUs (AMD EPYC)."]}